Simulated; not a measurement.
{"formula": "Sc4Zr2Sn3N3", "space_group": "C2/c", "property": "Mössbauer parameters", "of": {"nucleus": "119Sn"}, "method": {"name": "r²SCAN", "program": "dft", "known_error": "In our tests its isomer shifts missed 27 measured ones by 0.12 mm/s on average, and its splittings were typically a quarter off, and too large for tin(II)."}, "notes": ["The parameters are for atoms at rest. Velocities are for the γ ray of 23.87 keV. The splitting has the sign of eQVzz, for the excited level's tabulated quadrupole moment Q of −132 mb (Stone, IAEA, INDC(NDS)-0833, 2021). A site's number counts its element's sites in the structure's order.", "The isomer shift is against CaSnO₃ or SnO₂, from the density at the nucleus by a straight line that is fitted to the measured shifts of 27 sites. How well it ranks similar crystals hasn't been tested.", "Spin–orbit coupling is left out, which can move the gradients at and beside Sn. In our tests it moved some heavy elements' by next to nothing, and Bi's in Bi₂Se₃ by over half."], "structure": {"cell": {"a": 9.926, "b": 5.736, "c": 14.776, "beta": 102.9}, "sites": [["Sc", "8f", 0.1108, 0.0809, 0.0825], ["Sc", "8f", 0.2215, 0.0847, 0.4175], ["Zr", "8f", 0.0567, 0.4163, 0.9182], ["Sn", "4e", 0, 0.9154, 0.25], ["Sn", "8f", 0.166, 0.4171, 0.2498], ["N", "4c", 0.25, 0.25, 0], ["N", "8f", 0.0842, 0.2473, 0.5]], "relaxed_in": "r²SCAN", "starting_structure": "a calculated one from the Open Quantum Materials Database"}, "values": {"sites": {"Sn1": {"isomer_shift_mm_per_s": 2.1, "quadrupole_splitting_mm_per_s": 2.65, "Vzz_1e21_V_per_m2": -31.9, "asymmetry": 0.04, "Vzz_axis": "at 38° to its shortest bond (to Zr)"}, "Sn2": {"isomer_shift_mm_per_s": 2.1, "quadrupole_splitting_mm_per_s": 2.64, "Vzz_1e21_V_per_m2": -31.8, "asymmetry": 0.05, "Vzz_axis": "at 38° to its shortest bond (to Zr)"}}, "mean_isomer_shift_mm_per_s": 2.1}, "ground_state": {"method": "r²SCAN", "program": "dft", "energy_above_hull_meV_per_atom": 59, "magnetic_order": "none"}, "notes_on_the_results": {"notes": ["By Löwdin's projections, Sn1's valence shell holds 1.47 s and 2.94 p electrons, of which the p orbital along the axis of Vzz holds 1.28 electrons, and the two across it 0.83 each on average; Sn2's valence shell holds 1.47 s and 2.94 p electrons, of which the p orbital along the axis of Vzz holds 1.28 electrons, and the two across it 0.83 each on average. These counts move charge from anions to cations, so they compare only between sites with like neighbours, and to about 0.03 electron. In our tests such counts followed large changes of a gradient, but not always those of about 10%. In a few test crystals an s electron was worth about +3.6 mm/s of shift, and a p electron −0.4."]}, "run_times": {"this_property": ["r²SCAN single point with electric field gradients, 2 runs (24 atoms): 33 s (484 k-points) and 40 s (243 k-points) on 16 vCPUs.", "r²SCAN single point (24 atoms, 243 k-points): 31 s on 16 vCPUs (AMD EPYC).", "Together these used 28 vCPU-minutes."]}}